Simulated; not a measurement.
{"material": "amorphous Al₅₇Sr₄₃ oxide", "family": "amorphous high-κ oxides", "design": {"base": "Al", "second": "Sr", "second_percent": 43, "third": null, "third_percent": 0, "fourth": null, "fourth_percent": 0, "nitrogen": 0}, "nominal_atomic_percent": {"Al": 24.95, "O": 56.24, "Sr": 18.82}, "method": "One cell of this glass, which learned potentials quenched from the melt and DFT then relaxed. One cell's values scatter about the glass's. Springs kept the hot anions from pairing. So fast a quench leaves more disorder than a real glass has, and the composition may really crystallise or unmix. VASP then calculated the cells in r²SCAN+rVV10 at one k-point, without spin. A learned potential proposes how the ions follow a strain or a field, and directions in which it slides are pinned. That can leave one cell's modulus a fifth too high. The moduli are Voigt's averages, an upper bound. Neighbours are counted within 1.32 times the cation's usual distance to its three nearest anions, and their means are over the cations. The mean bond length averages each kind of bond's median. The formation energy is from the elements' crystals and molecules, with no correction. The electrons' responses are plain r²SCAN's. The spectrum is of independent electrons on a finer mesh, with the empty bands raised by HSE06's shift. Tauc's line is fitted where α is 30,000 to 200,000 per cm, and no gap is given where it ends well below the cells' lowest transitions. The index is at 633 nm, from ε∞ in a finite field, with that spectrum's dispersion.", "check_against_measurements": {"summary": "Against measurements on dense films and bulk glasses of oxides and oxynitrides, this method's mean error, and its root-mean-square error in a change, were: density 1% low and 5% (45 cases); Young's modulus 18% low and 21% (29 cases); index 1% high and 3% (34 cases); dielectric constant κ 3% low and 37% (76 cases); Tauc gap 13% low and 23% (31 cases, and 1 with no value). Over amorphous materials of all sorts, they were 1% high and 2% for 50 bond lengths, and 1% high and 13% for 53 coordination numbers. No formation energy or thermal conductivity was compared.", "properties": {"density": {"bar": "met", "least_change_taken_as_resolved": "12%"}, "Young's modulus": {"bar": "missed, with an error in a change of 21% (23% among films), against a bar of 11% and 64% for predicting no change", "least_change_taken_as_resolved": "26%"}, "refractive index": {"bar": "missed, with an error in a change of 4.1% among films, against a bar of 3.5% and 19% for predicting no change", "least_change_taken_as_resolved": "7%"}, "dielectric constant κ": {"bar": "missed, with an error in a change of 37% (45% among films), against a bar of 15% and 90% for predicting no change", "least_change_taken_as_resolved": "57%"}, "Tauc gap": {"bar": "missed, with an error in a change of 23%, against a bar of 9% and 39% for predicting no change", "least_change_taken_as_resolved": "26%"}, "mean bond length": {"bar": "missed, with an error in a change of 2.7% among films, against a bar of 2% and 22% for predicting no change", "least_change_taken_as_resolved": "4%"}, "mean coordination number": {"bar": "missed, with an error in a change of 13% (15% among films), against a bar of 10% and 69% for predicting no change", "least_change_taken_as_resolved": "17%"}}}, "atoms_in_the_cell": {"Al": 26, "O": 58, "Sr": 19}, "density_g_per_cm3": 3.633, "youngs_modulus_gpa": 85.249, "mean_coordination": 5.178, "mean_bond_length_angstrom": 2.215, "formation_energy_ev_per_atom": -3.233, "bulk_modulus_gpa": 73.293, "shear_modulus_gpa": 32.634, "failures": [], "structure_from_the_learned_potential": {"cubic_cell_side_angstrom": 11.468, "positions_angstrom": {"Al": [[8.158, 8.867, 0.303], [6.805, 1.28, 3.187], [2.49, 10.351, 5.761], [9.83, 5.432, 3.703], [4.37, 10.221, 11.142], [10.489, 9.02, 1.931], [0.094, 2.881, 10.067], [1.408, 0.72, 10.332], [3.016, 3.539, 9.045], [7.241, 6.562, 2.004], [3.931, 0.309, 3.882], [7.096, 6.408, 10.374], [3.336, 4.257, 5.925], [7.342, 1.711, 6.195], [8.217, 8.339, 3.765], [9.661, 2.408, 4.367], [1.239, 6.466, 8.841], [4.153, 2.983, 3.095], [0.994, 6.623, 2.819], [0.803, 5.596, 5.697], [2.792, 9.535, 8.801], [7.307, 7.697, 6.101], [4.354, 1.594, 6.877], [3.337, 1.282, 0.932], [7.227, 0.152, 0.237], [5.118, 1.436, 9.787]], "O": [[2.428, 5.171, 9.242], [9.73, 8.099, 0.642], [8.543, 10.542, 11.179], [5.674, 2.235, 5.946], [3.932, 0.114, 2.074], [4.229, 5.628, 6.467], [1.571, 6.662, 4.517], [5.004, 0.701, 8.215], [3.629, 2.978, 1.371], [7.347, 8.344, 1.855], [7.69, 0.85, 1.749], [2.242, 7.913, 9.238], [2.998, 1.817, 3.738], [4.608, 3.125, 9.758], [11.268, 10.275, 1.027], [6.545, 8.377, 4.515], [7.618, 5.757, 0.521], [3.123, 9.406, 7.065], [7.319, 5.995, 6.335], [8.511, 6.585, 3.305], [10.237, 1.753, 5.914], [1.829, 2.386, 9.682], [3.367, 10.039, 4.22], [8.03, 1.526, 4.471], [8.017, 5.37, 9.354], [11.201, 3.396, 0.206], [7.965, 3.082, 7.059], [4.004, 0.563, 10.892], [10.583, 5.757, 5.237], [5.877, 2.723, 2.848], [3.437, 0.444, 5.88], [4.411, 9.567, 9.517], [6.426, 8.53, 7.341], [1.602, 4.082, 5.651], [1.649, 0.935, 0.623], [0.351, 8.25, 2.786], [11.14, 1.093, 10.09], [7.717, 0.132, 6.902], [8.999, 3.932, 3.86], [4.021, 4.23, 4.282], [10.693, 3.636, 8.821], [2.377, 6.105, 1.939], [5.381, 6.054, 10.202], [5.724, 0.095, 3.955], [1.697, 10.675, 9.531], [7.485, 8.111, 10.359], [6.738, 1.307, 10.466], [11.121, 5.503, 2.511], [6.017, 10.355, 0.252], [10.961, 1.912, 3.291], [0.78, 10.566, 5.554], [3.412, 3.041, 7.3], [11.342, 6.77, 9.857], [0.713, 6.503, 7.176], [5.768, 5.862, 2.546], [3.547, 9.105, 0.737], [8.864, 8.422, 5.543], [9.396, 9.542, 3.217]], "Sr": [[6.855, 10.095, 9.066], [9.517, 5.226, 7.505], [1.12, 3.505, 2.061], [6.228, 4.418, 8.003], [10.015, 5.517, 11.304], [3.291, 6.811, 11.334], [4.492, 7.247, 8.132], [5.805, 3.988, 0.487], [1.87, 10.168, 2.1], [6.683, 4.469, 4.561], [3.98, 6.621, 3.984], [9.488, 1.662, 8.249], [10.305, 0.984, 1.051], [9.512, 10.966, 5.253], [1.083, 1.714, 5.362], [5.585, 10.313, 6.074], [5.371, 9.541, 2.471], [11.341, 8.268, 5.378], [11.196, 9.137, 10.316]]}}, "structure_relaxed_by_dft": {"cubic_cell_side_angstrom": 11.462, "positions_angstrom": {"Al": [[8.155, 8.857, 0.312], [6.789, 1.276, 3.169], [2.496, 10.338, 5.735], [9.827, 5.437, 3.697], [4.39, 10.229, 11.131], [10.49, 9.0, 1.938], [0.084, 2.877, 10.066], [1.388, 0.713, 10.299], [3.02, 3.517, 9.028], [7.252, 6.551, 2.006], [3.926, 0.313, 3.872], [7.102, 6.408, 10.367], [3.32, 4.246, 5.927], [7.312, 1.704, 6.173], [8.201, 8.347, 3.747], [9.637, 2.414, 4.382], [1.281, 6.465, 8.859], [4.123, 2.98, 3.086], [1.017, 6.621, 2.853], [0.79, 5.609, 5.739], [2.828, 9.543, 8.772], [7.297, 7.693, 6.083], [4.343, 1.582, 6.847], [3.335, 1.284, 0.911], [7.249, 0.141, 0.221], [5.149, 1.427, 9.755]], "O": [[2.45, 5.151, 9.214], [9.717, 8.083, 0.657], [8.571, 10.522, 11.182], [5.648, 2.205, 5.89], [3.932, 0.127, 2.064], [4.241, 5.6, 6.478], [1.58, 6.664, 4.561], [5.007, 0.698, 8.181], [3.597, 2.983, 1.364], [7.339, 8.338, 1.865], [7.687, 0.859, 1.733], [2.322, 7.903, 9.155], [2.965, 1.81, 3.729], [4.619, 3.11, 9.732], [11.271, 10.253, 1.025], [6.529, 8.36, 4.504], [7.622, 5.757, 0.515], [3.168, 9.422, 7.04], [7.297, 5.989, 6.317], [8.528, 6.597, 3.294], [10.197, 1.787, 5.949], [1.815, 2.38, 9.664], [3.36, 10.027, 4.195], [8.009, 1.533, 4.461], [8.021, 5.384, 9.325], [11.187, 3.361, 0.225], [7.901, 3.095, 7.038], [4.058, 0.574, 10.889], [10.576, 5.773, 5.228], [5.846, 2.711, 2.835], [3.43, 0.438, 5.845], [4.439, 9.592, 9.503], [6.438, 8.531, 7.336], [1.581, 4.089, 5.681], [1.655, 0.916, 0.591], [0.354, 8.242, 2.806], [11.115, 1.089, 10.064], [7.705, 0.13, 6.889], [8.984, 3.943, 3.884], [3.994, 4.219, 4.281], [10.631, 3.675, 8.876], [2.426, 6.146, 1.983], [5.384, 6.053, 10.204], [5.724, 0.08, 3.939], [1.706, 10.667, 9.496], [7.502, 8.107, 10.348], [6.788, 1.247, 10.384], [11.146, 5.49, 2.534], [6.038, 10.335, 0.26], [10.938, 1.886, 3.318], [0.778, 10.551, 5.544], [3.395, 3.013, 7.287], [0.083, 6.797, 10.065], [0.63, 6.49, 7.236], [5.791, 5.823, 2.553], [3.528, 9.122, 0.708], [8.847, 8.433, 5.533], [9.392, 9.545, 3.209]], "Sr": [[6.888, 10.088, 9.055], [9.451, 5.159, 7.409], [1.102, 3.483, 2.089], [6.196, 4.447, 8.026], [10.022, 5.49, 11.256], [3.231, 6.831, 11.316], [4.527, 7.257, 8.121], [5.748, 4.059, 0.511], [1.872, 10.175, 2.108], [6.651, 4.442, 4.573], [3.994, 6.607, 3.991], [9.373, 1.707, 8.324], [10.306, 0.97, 1.058], [9.503, 10.979, 5.244], [1.055, 1.712, 5.407], [5.588, 10.311, 6.07], [5.34, 9.521, 2.47], [11.312, 8.269, 5.354], [11.178, 9.14, 10.346]]}}, "run_times": ["melt and quench on the learned potential PET-MAD-S 1.6 (with VASP's single points, to correct its pressure), 6 runs (96 to 103 atoms): 6,381 to 8,165 s each on 4 vCPUs (AMD EPYC).", "r²SCAN+rVV10 relaxation in VASP, 6 runs (96 to 103 atoms): 229 to 1,007 s each on 16 vCPUs (AMD EPYC, Intel Xeon).", "r²SCAN response to a field in VASP, 4 runs (96 to 103 atoms): 702 to 1,500 s each on 16 vCPUs (AMD EPYC, Intel Xeon).", "r²SCAN+rVV10 force constants in VASP, 4 runs (96 to 103 atoms): 421 to 642 s each on 16 vCPUs (AMD EPYC, Intel Xeon).", "r²SCAN+rVV10 elastic constants in VASP, 5 runs (96 to 103 atoms): 750 to 1,150 s each on 16 vCPUs (AMD EPYC, Intel Xeon).", "HSE06 levels in VASP, 4 runs (96 to 103 atoms): 157 to 298 s each on 16 vCPUs (AMD EPYC, Intel Xeon).", "r²SCAN optical spectrum in VASP, 4 runs (96 to 103 atoms): 396 to 681 s each on 16 vCPUs (AMD EPYC, Intel Xeon).", "r²SCAN+rVV10 elastic constants in VASP, with no result: 767 s on 16 vCPUs (AMD EPYC)."]}